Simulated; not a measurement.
{"formula": "La2Pd9Ga", "space_group": "Cmmm", "property": "optical response and colour of a metal", "method": {"name": "r²SCAN", "program": "dft", "known_error": "In our tests on 21 metals, its reflectance near 633 nm missed the measured one by 4 percentage points in the median, but by 19 to 28 in copper, TiN and AuAl₂, and in an earlier test by 38 in VN."}, "notes": ["The spectrum is that of independent particles, without local fields or spin–orbit coupling. The free electrons' damping isn't calculated, but taken as 0.1 eV. The transitions between bands are smeared by 0.1 eV, and their lifetimes, which would smooth peaks and dips, are left out.", "A reflectance is a flat surface's at normal incidence, and the colour is that of its mirror reflection in daylight. They and ε are means over polarisations. The film is free-standing and has that mean ε, and the sunlight is AM1.5G. The sphere is far smaller than the wavelength, and a value for a range is a mean over photon energy.", "r²SCAN misplaces the f levels of La, so the transitions from or to them are unreliable.", "The lowest plasmon is taken as the first energy at which ε₁ rises through zero with an ε₂ under 2, or under 5 if that zero is sharp. The strongest peak of energy loss can lie far higher. Over 8 eV ε₁ often grazes zero, so the plasmon can be many eV wide, and another zero could have counted. Its energy hasn't been tested against measurement."], "structure": {"cell": {"a": 5.474, "b": 8.981, "c": 8.952}, "sites": [["La", "4k", 0, 0, 0.2346], ["Pd", "2b", 0.5, 0, 0], ["Pd", "4e", 0.25, 0.25, 0], ["Pd", "4f", 0.25, 0.25, 0.5], ["Pd", "8n", 0, 0.339, 0.2545], ["Ga", "2c", 0.5, 0, 0.5]], "relaxed_in": "r²SCAN", "starting_structure": "a guess, made by putting other elements into another crystal's structure, and relaxing or resizing it with learned potentials"}, "values": {"unscreened_plasma_energy_of_free_electrons_eV": 3.59, "least_unscreened_plasma_energy_over_polarisations_eV": 3.03, "polarisation_of_plasmon_and_onset": "along b", "lowest_plasmon_eV": 9.71, "interband_onset_eV": null, "reflectance_percent": {"450 nm": 56, "550 nm": 58, "633 nm": 61, "650 nm": 61}, "permittivity_at_633_nm": {"ε1": -4.8, "ε2": 24}, "interband_ε2": {"0.5 eV": 44, "0.75 eV": 35, "1 eV": 37, "1.25 eV": 36, "1.5 eV": 31, "2 eV": 23, "3 eV": 12, "5 eV": 6.8}, "plasmonic_quality_−ε1/ε2_at_633_nm": 0.2, "colour_CIELAB": {"L*": 81, "a*": 2, "b*": 3, "C*": 3}, "sunlight_absorbed_by_an_opaque_piece_percent": 40, "daylight_through_a_10_nm_film_percent": 23, "width_of_hyperbolic_range_eV": 0.0, "absorption_of_a_small_sphere_in_water_um2_per_um3": {"400 to 700 nm": 16, "700 to 1350 nm": 4.3}, "mean_interband_ε2_from_800_to_2500_nm": 36}, "ground_state": {"method": "r²SCAN", "program": "dft", "energy_above_hull_meV_per_atom": 6, "magnetic_order": "none"}, "notes_on_the_results": {"notes": ["The free electrons' plasma energy is 3.59 eV (3.4 along a, 4.2 along b and 3.0 along c). The plasmon is given for light polarised along b, where the crystal conducts best. That polarisation's ε₁ first rises through zero at 0.94 eV, but with an ε₂ of 22 that is too damped to count as a plasmon. The lowest zero that is sharp, or has little loss, is the plasmon at 9.71 eV.", "For light polarised along b, the ε₂ of the transitions between bands is already over 1 at 0.3 eV, the lowest energy that is looked at, so no onset is given. A clear window, in which it stays under 1 just above the plasmon, is looked for only where the plasmon lies under 5 eV.", "At 633 nm, by axis, ε is −1.8 + 26i along a, 0.99 + 24i along b and −14 + 22i along c. Depending on the polarisation, it reflects 59% along a, 56% along b and 69% along c, a contrast of 13 points.", "The absorption of a small sphere of it in water has no strong, clear peak between 0.5 and 5 eV, but rises to 75 μm² per μm³ by 5 eV. The sphere's plasmon needs ε₁ near −3.5 and a small ε₂.", "From 1.22 eV to 2.01 eV, ε₁ is negative for one polarisation and positive for another, and that is the widest of several such stretches. But to count as hyperbolic it has to be larger in size than ε₂ in both, and no such range is 0.05 eV wide. Within that stretch it comes nearest at 1.44 eV, where ε is 9.2 + 27i along a, 4.4 + 26i along b and −16 + 46i along c."]}, "run_times": {"this_property": ["r²SCAN single point with independent-particle optics (12 atoms, 288 k-points, 144-point k-mesh for the optics, 234 bands, k·p interpolation between the k-points): 2.9 min on 4 vCPUs (AMD EPYC)."]}}